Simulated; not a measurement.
{"formula": "Ni2Pd", "space_group": "I4/mmm", "property": "phonon-limited electrical resistivity", "method": {"name": "Harmonic phonons and their coupling to each spin's electrons by linear response in PBEsol, without spin–orbit coupling, and then the Boltzmann equation with the spins held in the ground state's order, whose result our own script scales to the converged plasma energies", "program": "dft", "known_error": "It leaves out magnons and disorder of the spins, and in our tests it gave 0.24 to 0.79 times the measured resistivities of seven magnets that are ordered at 300 K, and Fe's current a polarisation of 21%, against 77% measured in a film (arXiv:2412.20531)."}, "notes": ["Ni and Pd are ordered here on sites with like surroundings, over which a real sample may mix them at random. The resistivity is the ordered model's. Scattering by disorder is left out, and can far outweigh the phonons', so the disordered alloy's may be many times higher.", "The mesh of phonons stands for a supercell 13 Å wide.", "The resistivity that is given without an axis is the inverse of the conductivity's mean over directions, any mean free path is a mean too, and each plasma energy a root mean square.", "The current is shared between the spins by Ziman's formula, as if only phonons scattered, and no collision flipped a spin.", "Magnons and disorder of the spins are left out. They add to the resistivity and mix the two spins' currents, the more so the nearer the ordering temperature is, which isn't calculated here.", "A magnet's phonons are interpolated plainly, with no correction from the mesh for the Fermi surface, which can put λ a fifth or more off.", "These numbers are for spins that are held in order, which can itself make directions differ. If the real crystal orders only below 300 K, or not at all, then at 300 K its current isn't polarised, and any disordered moments may scatter more than the phonons do.", "It's in PBEsol since we don't run r²SCAN's linear response on magnets.", "The remaining notes are on the crystal's structure and ground state.", "r²SCAN can give a metal moments that are too large, or that the real one lacks, and can choose the wrong order."], "caution": "Some of these results are doubtful; see the notes after them.", "values": {"resistivity_300K_microohm_cm": 2.8, "resistivity_by_axis_300K_microohm_cm": {"a": 2.7, "c": 3.1}, "current_weighted_mean_free_path_300K_nm": 50, "currents_spin_polarisation_towards_the_majority_percent": 78, "largest_size_of_that_polarisation_along_any_direction_percent": 79, "carriers_by_spin": {"majority": {"plasma_energy_eV": 5.0, "states_at_fermi_level_per_eV_per_atom": 0.18, "electron_phonon_coupling_lambda": 0.087, "transport_electron_phonon_coupling": 0.075}, "minority": {"plasma_energy_eV": 4.4, "states_at_fermi_level_per_eV_per_atom": 1.64, "electron_phonon_coupling_lambda": 0.43, "transport_electron_phonon_coupling": 0.47}}}, "structure": {"cell": {"a": 2.645, "c": 10.399}, "sites": [["Ni", "4e", 0, 0, 0.3229], ["Pd", "2a", 0, 0, 0]], "relaxed_in": "r²SCAN", "starting_structure": "a calculated one from the Alexandria database"}, "ground_state": {"method": "r²SCAN", "program": "dft", "energy_above_hull_meV_per_atom": 47, "magnetic_order": "ferromagnetic"}, "notes_on_the_results": {"notes": ["The values aren't for the structure given, but for the one to which it relaxes again in PBEsol, where its volume is 1.9% smaller. The moments within its atoms' spheres are 13% below the ground state's, and its net moment is 1.64 μB per formula unit, against the ground state's 1.84.", "Any mean free path isn't scaled to the converged plasma energies, and its convergence wasn't checked. With an eighth of the points on the mesh for the Fermi surface, the resistivity differs by up to 2%. For any spin that carries much of the current, the full mesh's density of states is within 3% of the converged one. The phonons' own mesh wasn't refined. The phonons were calculated directly at none of the wavevectors that would double the primitive cell, so an instability there could be missed."]}, "run_times": {"this_property": ["PBEsol single point (3 atoms, 243 k-points, spin-polarised): 6 s on 4 vCPUs (Intel Xeon).", "PBEsol relaxation (3 atoms, 1,125 k-points, spin-polarised, 5 steps): 16 s on 4 vCPUs (Intel Xeon).", "PBEsol relaxation (3 atoms, 6,561 k-points, spin-polarised, 5 steps): 13 s on 16 vCPUs (Intel Xeon).", "PBEsol DFPT electron–phonon coupling with its ground state and Boltzmann resistivity (3 atoms, 2,025 k-points, 75-point q-mesh, 38,400-point fine k- and q-mesh, spin-polarised): 90 min on 60 vCPUs (Intel Xeon).", "Together these used 90 vCPU-hours."]}}